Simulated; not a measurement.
{"film": "amorphous InGaZnO₄ (cooled at 3 K/ps)", "defect": "an oxygen vacancy", "method": "Plane-wave PAW DFT in VASP 6.6.1, with the potentials In_d, Ga_d_GW, Zn, O and H, at 450 eV, in a periodic amorphous cell of about 72 metal atoms, made self-consistent at the one k-point (¼, ¼, ¼). Each run begins with a rough one in PBEsol, which in a charged cell gives a BRMIX warning, as it starts from neutral atoms. Every run is a single point at a structure that r²SCAN relaxed in our DFT code, in a cell that a learned potential had quenched. A defect's structure is a minimum from a search about one site. It needn't be the lowest there, nor its charge the stable one. The cell has one defect for about 100 O, and a uniform background cancels any charge. Its O are matched to the perfect film's by the least movement, which also names any vacant site, and a distance from the defect is from the nearest of that site and its H. r²SCAN and LAK are meta-GGAs, and HSE06 is a screened hybrid. A shift is a core electron's binding energy, as XPS sees it, less its element's mean in the perfect cell. An initial-state shift has no hole, and is that of the depth of r²SCAN's 1s level, for the metals too. A shift with the hole comes from the cost in total energy of taking an electron from one atom's O 1s, In 3d, Ga 2p or Zn 2p shell and out of the cell, while the valence electrons relax, without spin, and the atoms and the other core electrons are held. That cost less the 1s level's depth is set against its mean over eight O, or two atoms of that metal, drawn at random from the perfect cell, and the difference is added to the initial-state shift. A defect's cell is aligned with the perfect one on the levels of the half of the atoms that lie furthest from the defect. The atoms described are any hydroxyl's O, the nearest metal to any H on metal and, where electrons are trapped, the nearby metal or pair of metals whose spheres gain most s electrons in r²SCAN. Beside an H, those must also match the metals that hold the electrons in our DFT code. If that leaves no O or no metal, the most changed one is added, which is that within 4 Å whose 1s level the defect moves most, up or down. In, Ga and Zn count as bonded to O within 2.65, 2.35 and 2.5 Å, and to H within 2.45, 2.2 and 2.25, and H to O within 1.3.", "film's_making": "The film is modelled by 8 cubic, periodic and stoichiometric cells of 168 atoms, with no surface and no hydrogen of their own. A learned potential cooled each from a melt, at 3 K/ps from 1,900 to 700 K, at no pressure. r²SCAN relaxed the cells to zero pressure, though a cube keeps a shear stress of about 1 GPa, and aged them: it put a vacancy (neutral, and +2) or a proton at each O, or a hydride beside each metal atom, relaxed, undid that and relaxed again, and kept any form that was over 0.04 eV lower with no O–O or metal–metal bond. A wider search can still find lower ones. A sputtered or ALD film isn't made so, and its structure may differ.", "known_errors": "An initial-state shift can have the wrong sign beside a defect: in our first 450 or so defects, r²SCAN's hole added 0.4 to 1.0 eV at a hydroxyl, and took 0.3 to 1.0 eV from a metal with trapped electrons, 0.2 ± 0.1 from a hydride's metal and 0.1 ± 0.2 from an O beside a vacancy. Beside a charged defect that was alone, with no free carriers, the shifts would be roughly 0.2 eV higher for each positive charge and lower for each negative one, which can be 100% of them, and that isn't added. The few drawn atoms leave the zero of the shifts with a hole unsure by about 0.04 eV, or 8% of a shift of 0.5 eV. In five defects' cells, a cutoff of 600 eV or four k-points moved r²SCAN's shifts by at most 0.01 eV, or 2% of their mean size. Between gases, such shifts were within about 5% of those of PySCF with all electrons, though each metal had only two or three gases. No larger cell was tried, and no second code has repeated a film.", "lab_check": "Against hydroxyls' measured O 1s shifts in eight crystalline hydroxides and oxyhydroxides, r²SCAN's were 14% (0.16 eV) off on average, mostly too small, which passes our bar of 25%. LAK's and HSE06's were 12% off. In amorphous InGaZnO₄, ZnGa₂O₄ and ZnAl₂O₄, seven separations of O 1s from a metal's line, less the same in that metal's own oxide, were 92% (0.23 eV) off in r²SCAN, which misses that bar, though the sources themselves scatter by 0.1 to 0.3 eV. The shifts of metal–metal bonds in GaSe and InSe had the right sign and were 33% too small, but are too few for a test. No shift at a vacancy or a hydride was checked.", "series": "XPS shifts: oxygen vacancies in amorphous InGaZnO₄ (cooled at 3 K/ps)", "cell": {"name": "cell 4, site 88", "atoms_with_no_defect": "In24 Ga24 Zn24 O96", "side_Å": 12.76, "film's_density_g/cm³": 5.88}, "charge": "+2", "metals_about_the_vacant_site_in_the_perfect_film": "InGa2", "atoms_within_4_Å_of_the_defect_or_described_below,_by_their_numbers_in_this_cell,_xyz_in_Å": "the vacant site: 0.00 0.00 0.00; O 87: -1.53 1.26 -0.14; Ga 30: -1.69 0.41 1.42; In 11: -1.52 0.12 -1.95; O 84: 1.35 -2.16 -0.54; O 135: -1.71 -1.75 -0.95; Ga 47: 2.43 -1.10 0.52; O 95: 1.52 1.87 -1.43; O 129: 1.79 -1.02 2.25; O 88: -0.84 0.57 2.96; O 96: 3.13 0.56 0.06; O 112: 1.49 2.19 1.82; Ga 35: 2.26 2.31 0.21; O 128: -0.03 -0.64 -3.37; O 165: -3.10 -0.72 1.40; O 76: -0.87 1.91 -2.93; In 2: 1.41 -2.16 -2.61; Ga 40: -3.19 -2.03 0.14; Zn 68: 2.32 0.78 2.90; Ga 26: 0.39 3.14 -2.17; Ga 34: 2.91 1.04 -2.29", "about_this_form": ["A wider search in r²SCAN has since found a lower form at this site and charge.", "The film doesn't go back once this defect is undone, so its changes include a lasting rearrangement."], "atoms": [{"line": "O 1s of atom 87", "is": "the most changed O within 4 Å", "neighbours_(and_how_many_O_each_metal_has)": "Ga at 1.79 Å (3 O), In at 2.14 Å (5 O), In at 2.25 Å (6 O)", "from_the_defect_Å": 1.99, "in_the_perfect_film": "Ga at 1.85 Å (4 O), In at 2.09 Å (6 O), In at 2.20 Å (6 O)", "moved_from_there_Å": 0.62, "initial-state_shift_in_r²SCAN_eV": 0.45, "of_which_the_change_from_the_perfect_film_eV": 1.02, "shift_with_the_hole_eV": {"r²SCAN": 0.41, "LAK": 0.45, "HSE06": 0.44}}, {"line": "Ga 2p of atom 30", "is": "the most changed metal within 4 Å", "neighbours": "O at 1.76, 1.79 and 1.81 Å; nearest metal Zn at 3.10 Å", "from_the_defect_Å": 2.25, "in_the_perfect_film": "O at 1.81, 1.85, 1.86 and 1.90 Å; nearest metal In at 2.96 Å", "moved_from_there_Å": 0.39, "initial-state_shift_in_r²SCAN_eV": 0.83, "of_which_the_change_from_the_perfect_film_eV": 1.06, "shift_with_the_hole_eV": {"r²SCAN": 0.85, "LAK": 0.82, "HSE06": 0.94}}], "other_atoms_within_4_Å": {"columns": "the atom (and its neighbours), its distance from the defect in Å, its initial-state shift in r²SCAN, and the change in that from the perfect film, in eV", "rows": ["In 11 (5 O, was 6 O) 2.47 0.57 0.32", "O 84 (In2Ga) 2.60 0.12 0.09", "O 135 (InGa2) 2.62 0.62 0.49", "Ga 47 (4 O) 2.72 0.29 0.34", "O 95 (Ga3) 2.80 0.55 0.21", "O 129 (In2GaZn) 3.05 -0.05 -0.11", "O 88 (InGaZn) 3.13 0.18 0.42", "O 96 (Ga2Zn, was Ga3Zn) 3.18 0.49 -0.07", "O 112 (GaZn2) 3.22 -0.09 -0.04", "Ga 35 (4 O) 3.24 0.14 0.01", "O 128 (In3Zn) 3.43 0.31 0.15", "O 165 (Ga2Zn) 3.48 0.61 0.44", "O 76 (InGaZn2) 3.60 0.12 -0.08", "In 2 (6 O) 3.67 0.09 -0.05", "Ga 40 (4 O) 3.78 0.38 0.22", "Zn 68 (4 O) 3.79 -0.45 -0.21", "Ga 26 (4 O) 3.83 -0.20 -0.13", "Ga 34 (4 O, was 5 O) 3.85 0.50 0.18"]}, "initial-state_shifts_in_r²SCAN_of_the_cell's_95_O": {"mean_change_from_the_perfect_film_of_the_11_within_4_Å_eV": 0.23, "greatest_eV": {"here": 1.02, "at_the_same_sites_in_the_perfect_film": 0.93}, "number_over_+0.8_eV": {"here": 3, "at_the_same_sites_in_the_perfect_film": 2}}, "rough_addition_to_the_shifts_beside_the_defect_if_it_were_alone,_with_no_background_or_free_carriers,_as_a_point_charge_in_the_film's_calculated_static_permittivity_eV": 0.41, "mean_seconds_for_one_hole_on_16_vCPUs,_with_the_last_two_starting_from_r²SCAN's_orbitals": {"the start in PBEsol": 264, "r²SCAN": 444, "LAK": 471, "HSE06": 2704}, "run_times": ["r²SCAN ground state, with core levels and field gradients, in VASP, 2 runs (167 to 168 atoms): 639 to 926 s each on 16 vCPUs (AMD EPYC, Intel Xeon).", "single points with a core hole in r²SCAN, then LAK, then HSE06, in VASP, 2 runs (167 atoms): 3,268 to 4,500 s each on 16 vCPUs (AMD EPYC, Intel Xeon).", "LAK ground state, with core levels and field gradients, in VASP (167 atoms): 670 s on 16 vCPUs (AMD EPYC).", "HSE06 ground state, with core levels and field gradients, in VASP (167 atoms): 2,712 s on 16 vCPUs (AMD EPYC)."]}